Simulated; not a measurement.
{"formula": "AlSiSe", "space_group": "R-3m", "property": "one free layer's structure and bands, and the energy to peel it off the crystal", "method": {"name": "r²SCAN+rVV10, with HSE06 for the gap that is marked so", "program": "dft", "known_error": "In our tests its exfoliation energies lay within the wide scatter of measurements for three crystals and 35% under the one measurement for a fourth, the gaps of 11 monolayers were on average a fifth narrower than tunnelling spectra give on a substrate (which itself narrows them), and the ionisation energies of three dichalcogenides were within 0.15 eV of the usual values on a substrate, so that with the narrow gaps their affinities came out 0.4 to 0.6 eV too large, while wide-gap BN's ionisation energy was 1.5 eV too small. Those tests were all without HSE06."}, "notes": ["The layer's values leave out spin–orbit coupling.", "The shortest contact between the crystal's layers is Se–Se.", "The layer was relaxed with about 14 Å of vacuum between its images, keeping its symmetry, and wasn't tested for distortions or unstable vibrations. Its cell is converged to about 0.3% by its stress, with any steps made between relaxations in fixed cells.", "The space group and the ground state are the bulk crystal's, as are the sizes of the errors in the later notes, though their warnings about the method hold for the layer too.", "The remaining notes are on the crystal's structure and ground state.", "The gap in r²SCAN+rVV10 is typically 20 to 30% too narrow, by our tests."], "caution": "Some of these results are doubtful; see the notes after them.", "values": {"exfoliation_energy_meV_per_Å2": 15.0, "exfoliation_energy_meV_per_atom": 31, "layer_band_gap_eV": 1.76, "layer_gap_is_direct": false, "layer_least_direct_gap_eV": 2.39, "layer_valence_top_at": "Γ", "layer_conduction_bottom_at": "M", "layer_band_gap_hse06_eV": 2.14, "layer_ionisation_energy_eV": 5.21, "layer_electron_affinity_eV": 3.45, "layer_magnetic_order": "none", "layer_thickness_between_outermost_nuclei_Å": 7.87, "layer_strain_when_freed_percent": 0.0, "layer_spacing_in_the_crystal_Å": 11.22, "shortest_contact_between_layers_Å": 4.01}, "structure": {"free_layer": {"layer_group_in_its_standard_setting": "p-3m1", "cell": {"a": 3.802, "b": 3.802, "gamma": 120.0}, "columns": ["element", "x", "y", "height_Å"], "atoms": [["Al", 0.3333, 0.6667, -2.833], ["Al", 0.6667, 0.3333, 2.833], ["Si", 0.3333, 0.6667, -0.403], ["Si", 0.6667, 0.3333, 0.403], ["Se", 0.0, 0.0, -3.933], ["Se", 0.0, 0.0, 3.933]], "relaxed_in": "r²SCAN+rVV10"}, "bulk_crystal": {"cell": {"a": 3.802, "c": 33.659}, "sites": [["Al", "6c", 0, 0, 0.2508], ["Si", "6c", 0, 0, 0.1787], ["Se", "6c", 0, 0, 0.3831]], "relaxed_in": "r²SCAN+rVV10", "starting_structure": "a calculated one, made by putting other elements into a structure from the Materials Project or the Crystallography Open Database and relaxing it with the learned potential PET-OMat"}}, "ground_state": {"method": "r²SCAN+rVV10", "program": "dft", "energy_above_hull_meV_per_atom": 0, "magnetic_order": "none"}, "notes_on_the_results": {"notes": ["Where the edges lie is less sure than the gap, since other valleys may come close.", "In HSE06, by the DFT code, at the same positions and without spin–orbit coupling, the layer's gap is 2.14 eV, indirect by 0.53 eV. The crystal's gap in HSE06 is 1.76 eV."]}, "run_times": {"this_property": ["r²SCAN+rVV10 single point, 6 runs (6 atoms): from 4 s (36 k-points, cell with vacuum) to 8 s (108 k-points) on 4 vCPUs (AMD EPYC), summing to 37 s.", "r²SCAN+rVV10 relaxation in a fixed cell, 2 runs (6 atoms, 36 k-points, cell with vacuum): 6 s (3 steps) and 9 s (4 steps) on 4 vCPUs (AMD EPYC).", "r²SCAN+rVV10 single point with band energies, 2 runs (6 atoms, 36 k-points, cell with vacuum): 5 s (bands at 42 k-points) and 8 s (bands at 31 k-points) on 4 vCPUs (AMD EPYC).", "HSE06 single point with band energies, 2 runs (6 atoms, bands at 1 k-point): 10 s (36 k-points, cell with vacuum) and 11 s (98 k-points) on 16 vCPUs (AMD EPYC).", "Together these used 9.9 vCPU-minutes."]}}